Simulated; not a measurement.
{"formula": "ScMgAu2Si2", "space_group": "P-6m2", "property": "electric field gradients and quadrupole couplings", "method": {"name": "r²SCAN", "program": "dft", "known_error": "These runs use's own PAW data, which differ from the ground state's."}, "notes": ["The gradients are for atoms at rest. Vzz is the tensor's principal value of largest size. A coupling is the size of eQVzz/h, for the isotope's tabulated quadrupole moment Q (Stone, IAEA, INDC(NDS)-0833, 2021).", "Spin–orbit coupling is left out, which can move the gradients at and beside Au. In our tests it moved some heavy elements' by next to nothing, and Bi's in Bi₂Se₃ by over half."], "caution": "Some of these results are doubtful; see the notes after them.", "values": {"sites": {"Sc": {"Vzz_1e21_V_per_m2": 0.94, "asymmetry": 0.0, "isotope": "45Sc", "quadrupole_coupling_size_MHz": 5.0, "highest_NQR_line_MHz": 1.07}, "Mg": {"Vzz_1e21_V_per_m2": 0.63, "asymmetry": 0.0, "isotope": "25Mg", "quadrupole_coupling_size_MHz": 3.05, "highest_NQR_line_MHz": 0.916}, "Au": {"Vzz_1e21_V_per_m2": 6.76, "asymmetry": 0.0, "Vzz_axis": "along c", "isotope": "197Au", "quadrupole_coupling_size_MHz": 89.4, "highest_NQR_line_MHz": 44.7}, "Si": {"Vzz_1e21_V_per_m2": 4.41, "asymmetry": 0.0}}}, "structure": {"cell": {"a": 4.189, "c": 6.906}, "sites": [["Sc", "1a", 0, 0, 0], ["Mg", "1b", 0, 0, 0.5], ["Au", "2h", "1/3", "2/3", 0.2832], ["Si", "2i", "2/3", "1/3", 0.1978]], "relaxed_in": "r²SCAN", "starting_structure": "a calculated one, made by putting other elements into a structure from the Materials Project or the Crystallography Open Database and relaxing it with the learned potential PET-OMat"}, "ground_state": {"method": "r²SCAN", "program": "dft", "energy_above_hull_meV_per_atom": 0, "magnetic_order": "none"}, "notes_on_the_results": {"notes": ["By Löwdin's projections in the DFT code, Au's d orbitals hold 9.61 electrons, and dxy + dx²−y² − (dxz + dyz)/2 − dz² is −0.09, with z along the axis of Vzz. These counts move charge from anions to cations, so they compare only between sites with like neighbours, and to about 0.03 electron. A positive imbalance makes Vzz more positive, but uneven p orbitals, which aren't counted, often outweigh it.", "The gradient at Au is less sure than the known error says. Those of linear gold(I) were 11 to 38% too small, and those of square-planar gold(III) up to 1.9 mm/s off, most of all where the measured one is near zero.", "At Sc, Mg and Si, a coarser mesh of k-points may change the gradient by up to a quarter, or by 0.04 × 10²¹ V/m² where it is small."]}, "run_times": {"this_property": ["r²SCAN single point with electric field gradients (6 atoms, 4,800 k-points): 34 s on 4 vCPUs (Intel Xeon).", "r²SCAN single point with electric field gradients on a coarser k-mesh as a check (6 atoms, 2,025 k-points): 27 s on 4 vCPUs (Intel Xeon).", "r²SCAN single point (6 atoms, 1,008 k-points): 15 s on 4 vCPUs (AMD EPYC).", "Together these used 5.1 vCPU-minutes."]}}